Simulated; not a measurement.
{"formula": "Zr2AsPS2", "space_group": "Imm2", "property": "core-level binding energy in X-ray photoemission", "of": {"line": "P 2p3/2"}, "method": {"name": "HSE06 without the valence electrons' spin–orbit coupling, with a core electron lifted to the Fermi level on one atom in a supercell of 48 atoms, and the valence electrons relaxed (ΔSCF)", "program": "dft", "known_error": "In our tests without moments, this calculation in HSE06 missed 25 measured lines of B to Ti by 0.45 eV on average, mostly on the low side."}, "notes": ["The energies are the calculation's own, with no measured line to set their scale. In the supercell, the DFT code's search for a lower state of the electrons was off. Satellites, vibrations and surfaces are left out."], "values": {"binding_energy_from_the_fermi_level_eV": 128.14, "counted_from": "the Fermi level"}, "structure": {"cell": {"a": 3.608, "b": 12.44, "c": 5.01}, "sites": [["Zr", "4d", 0, 0.3637, 0], ["As", "2a", 0, 0, 0.2185], ["P", "2a", 0, 0, 0.7526], ["S", "4d", 0, 0.2874, 0.5009]], "relaxed_in": "r²SCAN", "starting_structure": "a calculated one from the Open Quantum Materials Database"}, "ground_state": {"method": "r²SCAN", "program": "dft", "energy_above_hull_meV_per_atom": 1, "magnetic_order": "none"}, "notes_on_the_results": {"notes": ["The same calculation in plain r²SCAN gives 129.97 eV. Part of that difference is the core's own, and alike in all of the element's crystals."]}, "run_times": {"this_property": ["HSE06 single point (6 atoms, 240 k-points): 31 s on 16 vCPUs (Intel Xeon).", "HSE06 ΔSCF core-level binding energy from a ground state and a spin-polarised core-hole run (48 atoms, 32 k-points): 37 min on 32 vCPUs (Intel Xeon).", "r²SCAN single point (6 atoms, 256 k-points): 19 s on 4 vCPUs (Intel Xeon).", "r²SCAN ΔSCF core-level binding energy from a ground state and a spin-polarised core-hole run (48 atoms, 32 k-points): 3.2 min on 16 vCPUs (Intel Xeon).", "Together these used 21 vCPU-hours."]}}